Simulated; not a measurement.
{"formula": "Ba2VN3", "space_group": "Cmce", "property": "refractive index and optical absorption", "method": {"name": "r²SCAN by independent particles, moved to HSE06's gap, without excitons, local fields, phonons or spin–orbit coupling", "program": "dft", "known_error": "In our tests on 54 crystals with direct gaps over 1.2 eV, it missed the refractive index measured below the gap by 3% on average, while Abbe numbers were about a quarter too high, and absorption near the edge was often only half the measured."}, "notes": ["The onsets share the error of HSE06's gap. In our tests on 150 semiconductors to which it gave 1 to 4 eV, HSE06 missed the measured gap by 0.3 eV on average, and was up to about 1 eV too narrow in ionic ones.", "The remaining notes are on the crystal's structure and ground state.", "The gap in r²SCAN is typically 20 to 30% too narrow, by our tests."], "values": {"refractive_index_at_long_wavelengths": 2.54, "electronic_permittivity": 6.43, "refractive_index_at_589_nm": 2.78, "refractive_index_at_589_nm_by_polarisation": {"along a": 2.77, "along b": 2.77, "along c": 2.82}, "birefringence_at_long_wavelengths": 0.084, "birefringence_at_589_nm": 0.051, "abbe_number": null, "onset_of_direct_absorption_at_1_per_μm_eV": 2.62, "onset_above_band_gap_eV": 0.22, "onset_of_direct_absorption_at_10_per_μm_eV": 2.9, "direct_absorption_at_589_nm_per_μm": 0, "efficiency_of_an_ideal_solar_cell_0.5_μm_thick_by_direct_absorption_percent": 9.3}, "structure": {"cell": {"a": 5.885, "b": 11.576, "c": 12.998}, "sites": [["Ba", "8f", 0, 0.0557, 0.1457], ["Ba", "8f", 0, 0.1411, 0.5775], ["V", "8f", 0, 0.245, 0.3321], ["N", "8e", 0.25, 0.277, 0.25], ["N", "8f", 0, 0.0962, 0.3658], ["N", "8f", 0, 0.1666, 0.9426]], "relaxed_in": "r²SCAN", "starting_structure": "a calculated one from the Materials Project"}, "ground_state": {"method": "r²SCAN", "program": "dft", "energy_above_hull_meV_per_atom": 0, "magnetic_order": "none"}, "notes_on_the_results": {"notes": ["Every transition is moved up by 0.62 eV, which makes the least direct gap 2.40 eV, as in HSE06. That is also its band gap.", "The transition across r²SCAN's least direct gap, at Γ, is forbidden or nearly so: its Kane energy 2|p|²/m is under 0.01 eV. The first transition at that point whose mean Kane energy is 1 eV or more lies 0.21 eV higher.", "Some polarisation reaches 1 per μm at 2.60 eV, and at 2.83 eV all of them do, a spread of 0.22 eV. By axis, it is first reached at 2.60 eV along a, 2.83 eV along b and 2.82 eV along c.", "Up to 9 eV, the mean ε₂, smoothed, has peaks of 6.6 at 3.3 eV, 6.2 at 4.1 eV, 6.3 at 4.7 eV and 6.7 at 6.6 eV.", "The mean index rises by 0.3242 from 656 to 486 nm, for an Abbe number of 5.5, which doesn't count, since the crystal absorbs at or near those wavelengths.", "Sunlight (AM1.5G) offers 7.4 mA/cm² above the band gap of 2.40 eV, of which a film 500 nm thick on a mirror, with no reflection at its front, absorbs 4.8. With only the radiative loss of a perfect absorber with that gap, a film's efficiency would be 9.3%."]}, "run_times": {"this_property": ["HSE06 single point with band energies (24 atoms, 24 k-points, bands at 1 k-point): 3.4 min on 16 vCPUs (AMD EPYC).", "r²SCAN single point with independent-particle optics, 2 runs (24 atoms, 48 k-points): 34 s (1 k-point for the optics, 98 empty bands) and 13 min (147 empty bands) on 4 vCPUs (AMD EPYC).", "Together these used 1.8 vCPU-hours."]}}